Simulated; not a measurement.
{"formula": "TiCoSb", "space_group": "F-43m", "property": "relaxed structure and ground state", "method": {"name": "PBE+U (U = 3.32 eV on Co)", "program": "dft", "in_general": "The crystal is relaxed with density functional theory in a plane-wave PAW code, using PBE+U, with spin. That is PBE, a GGA functional, with Dudarev's U of 2.4 eV on V, 2.8 eV on Cr, 3.9 eV on Mn, 3.5 eV on Fe, 3.32 eV on Co, 6.2 eV on Ni, 4.38 eV on Mo and 6.2 eV on W. DFT starts from a learned potential's guess (PET-MAD or PET-OMat) where that lies near the starting structure, and from the starting structure too where the guess goes far. A few collinear magnetic orders are tried wherever a moment survives, and the relaxation keeps the starting symmetry unless such an order, or an order of the orbitals, lowers it. All this is at 0 K, for perfectly ordered crystals, without zero-point energy, spin–orbit coupling or long-range dispersion forces. Each U acts on the metal's d orbitals, made orthogonal to its neighbours' orbitals. The values are those that Wang et al. use (2021, Sci. Rep. 11, 15496), but we refitted V's, Cr's and Fe's to measured enthalpies, since theirs act on other orbitals and are too strong on these. With a U the d electrons can settle in several states, so the DFT code searches for the lowest within the cell. Where its orbitals have less symmetry than the crystal, the atoms are free to follow."}, "structure": {"cell": {"a": 5.883}, "sites": [["Ti", "4a", 0, 0, 0], ["Co", "4c", 0.25, 0.25, 0.25], ["Sb", "4b", 0.5, 0.5, 0.5]], "relaxed_in": "PBE+U (U = 3.32 eV on Co)", "starting_structure": "a calculated one from the Materials Project", "before_relaxation": {"space_group": "F-43m", "cell": {"a": 5.857}, "sites": [["Ti", "4a", 0, 0, 0], ["Co", "4c", 0.25, 0.25, 0.25], ["Sb", "4b", 0.5, 0.5, 0.5]]}}, "values": {"volume_Å3_per_atom": 16.97, "density_g_per_cm3": 7.46, "band_gap_eV": 0.94, "least_direct_gap_eV": 1.63, "magnetic_order": "none"}, "notes_on_the_results": {"notes": ["Relaxed TiCoSb: space group F-43m, 3 atoms in the primitive cell, 16.97 Å³ per atom, 7.46 g/cm³", "Neighbours: Ti has 4 Co at 2.55 Å and 6 Sb at 2.94 Å. Co has 4 Ti at 2.55 Å and 4 Sb at 2.55 Å. Sb has 4 Co at 2.55 Å and 6 Ti at 2.94 Å.", "Formation energy: not given, since in PBE+U it is measured from an energy of Co fitted to oxides and halides, which may not hold here. In our tests in r²SCAN+U such fitted energies put FeS₂, MoS₂, VN, WC and NiAl 0.3 to 0.6 eV per atom above their measured enthalpies.", "Energy above competing phases: not given, for the same reason.", "Magnetism: no moments survive from a start with parallel spins.", "Occupations of the d shells' natural orbitals, out of 1 for each spin, with U = 3.32 eV on Co: Co, 0.84 × 2, 0.80 × 3 in both spins.", "Band gap (PBE+U): 0.94 eV, indirect, from Γ to X. The least direct gap is 1.63 eV, at a point near k = (0.2, 0.2, 0). Here k is in the reciprocal axes of the conventional cell."], "on_the_method": {"caveats": ["Formation energy: not given, since in PBE+U it is measured from an energy of Co fitted to oxides and halides, which may not hold here. In our tests in r²SCAN+U such fitted energies put FeS₂, MoS₂, VN, WC and NiAl 0.3 to 0.6 eV per atom above their measured enthalpies."]}}, "run_times": {"this_calculation": ["PBE+U single point, 4 runs (3 atoms): from 4 s to 5 s (both of those: 6×6×6 k-mesh, spin-polarised) on 4 vCPUs (AMD EPYC), summing to 17 s.", "PBE+U relaxation (3 atoms, 7×7×7 k-mesh, 4 steps): 5 s on 4 vCPUs (AMD EPYC).", "PBE+U single point with band energies, 3 runs (3 atoms, 9×9×9 k-mesh): from 3 s (bands at 11 k-points) to 5 s (bands at 97 k-points) on 4 vCPUs (AMD EPYC), summing to 12 s.", "Together these used 2.3 vCPU-minutes."]}}